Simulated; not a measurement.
{"formula": "LaV3O9", "space_group": "C222_1", "property": "electric field gradients and quadrupole couplings", "method": {"name": "r²SCAN", "program": "dft", "known_error": "In our tests on 74 crystals, 83 quadrupole couplings of various elements lay typically 10% from the measured ones, and within 25% four times in five, though small ones can be far off."}, "notes": ["The gradients are for atoms at rest. Vzz is the tensor's principal value of largest size. A coupling is the size of eQVzz/h, for the isotope's tabulated quadrupole moment Q (Stone, IAEA, INDC(NDS)-0833, 2021). A site's number counts its element's sites in the structure's order.", "The remaining notes are on the crystal's structure and ground state.", "In our tests on thirteen oxides of pentavalent V, the gap in r²SCAN was from 13% narrower than the measured one to 30% wider, and more often wider."], "caution": "Some of these results are doubtful; see the notes after them.", "structure": {"cell": {"a": 9.054, "b": 11.967, "c": 7.758}, "sites": [["La", "4a", 0.1125, 0, 0], ["V", "4a", 0.7482, 0, 0], ["V", "8c", 0.02, 0.3226, 0.4645], ["O", "4b", 0, 0.3672, 0.25], ["O", "8c", 0.0053, 0.186, 0.4776], ["O", "8c", 0.1349, 0.3883, 0.9361], ["O", "8c", 0.1414, 0.0221, 0.6696], ["O", "8c", 0.1799, 0.3704, 0.537]], "relaxed_in": "r²SCAN", "starting_structure": "a calculated one from the Alexandria database"}, "values": {"sites": {"La": {"Vzz_1e21_V_per_m2": 10.0, "asymmetry": 0.17, "isotope": "139La", "quadrupole_coupling_size_MHz": 49.9, "highest_NQR_line_MHz": 10.7}, "V1": {"Vzz_1e21_V_per_m2": 4.08, "asymmetry": 0.44, "Vzz_axis": "at 66° to its shortest bond (to O)", "isotope": "51V", "quadrupole_coupling_size_MHz": 5.13, "highest_NQR_line_MHz": 1.08}, "V2": {"Vzz_1e21_V_per_m2": 5.7, "asymmetry": 0.85, "Vzz_axis": "at 88° to its shortest bond (to O)", "isotope": "51V", "quadrupole_coupling_size_MHz": 7.17, "highest_NQR_line_MHz": 1.42}, "O1": {"Vzz_1e21_V_per_m2": 3.46, "asymmetry": 0.15, "isotope": "17O", "quadrupole_coupling_size_MHz": 2.14, "highest_NQR_line_MHz": 0.64}, "O2": {"Vzz_1e21_V_per_m2": -3.64, "asymmetry": 0.08, "isotope": "17O", "quadrupole_coupling_size_MHz": 2.25, "highest_NQR_line_MHz": 0.675}, "O3": {"Vzz_1e21_V_per_m2": 3.98, "asymmetry": 0.36, "isotope": "17O", "quadrupole_coupling_size_MHz": 2.47, "highest_NQR_line_MHz": 0.722}, "O4": {"Vzz_1e21_V_per_m2": 1.85, "asymmetry": 0.62, "isotope": "17O", "quadrupole_coupling_size_MHz": 1.14, "highest_NQR_line_MHz": 0.322}, "O5": {"Vzz_1e21_V_per_m2": -3.3, "asymmetry": 0.15, "isotope": "17O", "quadrupole_coupling_size_MHz": 2.04, "highest_NQR_line_MHz": 0.61}}}, "ground_state": {"method": "r²SCAN", "program": "dft", "energy_above_hull_meV_per_atom": 33, "magnetic_order": "none"}, "notes_on_the_results": {"notes": ["By Löwdin's projections, V1's d orbitals hold 3.24 electrons, and dxy + dx²−y² − (dxz + dyz)/2 − dz² is +0.06, with z along the axis of Vzz; V2's d orbitals hold 3.26 electrons, and dxy + dx²−y² − (dxz + dyz)/2 − dz² is +0.21, with z along the axis of Vzz. These counts move charge from anions to cations, so they compare only between sites with like neighbours, and to about 0.03 electron. A positive imbalance makes Vzz more positive, but uneven p orbitals, which aren't counted, often outweigh it.", "Where the asymmetry is near 1, Vzz's sign and axis say little.", "The remaining notes are on the crystal's structure and ground state.", "Another structure of this formula, one from the Materials Project in space group P2_1/m, lies 19 meV per atom below the crystal."]}, "run_times": {"this_property": ["r²SCAN single point with electric field gradients (26 atoms, 96 k-points): 15 s on 16 vCPUs (AMD EPYC).", "r²SCAN single point (26 atoms, 96 k-points): 24 s on 16 vCPUs (AMD EPYC).", "Together these used 10 vCPU-minutes."]}}